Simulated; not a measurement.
{"formula": "Sc4IrCu3", "space_group": "R-3m", "property": "Mössbauer parameters", "of": {"nucleus": "193Ir"}, "method": {"name": "r²SCAN", "program": "dft", "known_error": "These runs use's own PAW data, which differ from the ground state's."}, "notes": ["Spin–orbit coupling is left out, which can move the gradients at and beside Ir. In our tests it moved some heavy elements' by next to nothing, and Bi's in Bi₂Se₃ by over half."], "caution": "The crystal's structure or ground state is in some doubt; see the notes after the results.", "values": {"sites": {"Ir": {"isomer_shift_mm_per_s": 2.15, "quadrupole_splitting_mm_per_s": 0.06, "Vzz_1e21_V_per_m2": 0.38, "asymmetry": 0, "Vzz_axis": "along c (towards a neighbouring Sc)"}}}, "structure": {"cell": {"a": 4.566, "c": 22.402}, "sites": [["Sc", "6c", 0, 0, 0.1238], ["Sc", "6c", 0, 0, 0.3741], ["Ir", "3a", 0, 0, 0], ["Cu", "3b", 0, 0, 0.5], ["Cu", "6c", 0, 0, 0.2503]], "relaxed_in": "r²SCAN", "starting_structure": "a guess, made by putting other elements into another crystal's structure, and relaxing or resizing it with learned potentials"}, "ground_state": {"method": "r²SCAN", "program": "dft", "energy_above_hull_meV_per_atom": 0, "magnetic_order": "none"}, "notes_on_the_results": {"notes": ["The parameters are for atoms at rest. Velocities are for the γ ray of 73 keV. The splitting has the sign of eQVzz, for the ground level's tabulated quadrupole moment Q of +751 mb (Stone, IAEA, INDC(NDS)-0833, 2021).", "At Ir, a coarser mesh of k-points changes the quadrupole splitting by 0.01 mm/s.", "By Löwdin's projections in the DFT code, Ir's d orbitals hold 8.17 electrons, and dxy + dx²−y² − (dxz + dyz)/2 − dz² is +0.02, with z along the axis of Vzz. These counts move charge from anions to cations, so they compare only between sites with like neighbours, and to about 0.03 electron. A positive imbalance makes Vzz more positive, but uneven p orbitals, which aren't counted, often outweigh it.", "The isomer shift is against Ir metal, from the density at the nucleus by a straight line that is fitted to the measured shifts of 7 sites. So few sites make the known error itself unsure, and five of them are complex ions, which we calculated in salts of our own choice.", "The remaining notes are on the crystal's structure and ground state.", "Learned potentials relaxed some other structures of this formula and put them higher, and DFT didn't calculate them, so one may still be lower."]}, "run_times": {"this_property": ["r²SCAN single point with electric field gradients (8 atoms, 2,916 k-points): 67 s on 4 vCPUs (Intel Xeon).", "r²SCAN single point with electric field gradients on a coarser k-mesh as a check (8 atoms, 1,372 k-points): 59 s on 4 vCPUs (Intel Xeon).", "r²SCAN single point (8 atoms, 864 k-points): 27 s on 4 vCPUs (AMD EPYC).", "Together these used 10 vCPU-minutes."]}}